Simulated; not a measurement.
{"material": "amorphous Zn₆₂Ga₁₇Si₁₂In₉ oxide", "family": "amorphous oxide semiconductors", "design": {"base": "Zn", "second": "Ga", "second_percent": 17, "third": "Si", "third_percent": 12, "fourth": "In", "fourth_percent": 9}, "nominal_atomic_percent": {"Ga": 7.56, "In": 4.0, "O": 55.56, "Si": 5.33, "Zn": 27.56}, "method": "One cell of this glass, which learned potentials quenched from the melt and DFT then relaxed. One cell's values scatter about the glass's. Springs kept the hot anions from pairing. So fast a quench leaves more disorder than a real glass has, and the composition may really crystallise or unmix. VASP then calculated the cells in r²SCAN+rVV10 at one k-point, without spin. A cell counts as relaxed if no force is over 0.15 eV/Å. A learned potential proposes how the ions follow a strain or a field, and directions in which it slides are pinned. That can leave one cell's modulus a fifth too high. The moduli are Voigt's averages, an upper bound. Neighbours are counted within 1.32 times the cation's usual distance to its three nearest anions, and their means are over the cations. The mean bond length averages each kind of bond's median. The formation energy is from the elements' crystals and molecules, whose runs had their own cutoff and k-meshes, with no correction. The electrons' responses are plain r²SCAN's. ε∞ is from our DFT code, by perturbation theory on a 3×3×3 mesh, with the cells as VASP had relaxed them. The ions' part of κ is VASP's, with Born charges from a finite field at one k-point. The spectrum is VASP's, of independent electrons on a 3×3×3 mesh, with the empty bands raised by HSE06's shift. Tauc's line is fitted where α is 30,000 to 200,000 per cm, and no gap is given where it ends well below the cells' lowest transitions. The index is at 633 nm, from our DFT code's ε∞, with that spectrum's dispersion.", "check_against_measurements": {"summary": "Against measurements on dense films and bulk glasses of oxides and oxynitrides, this method's mean error, and its root-mean-square error in a change, were: density 1% low and 5% (45 cases); Young's modulus 18% low and 21% (29 cases); index 1% high and 3% (34 cases); dielectric constant κ 3% low and 37% (76 cases); Tauc gap 13% low and 23% (31 cases, and 1 with no value). Over amorphous materials of all sorts, they were 1% high and 2% for 50 bond lengths, and 1% high and 13% for 53 coordination numbers. No formation energy or thermal conductivity was compared. Those cases had ε∞ from VASP's finite field at one k-point, so the index and κ with our DFT code's ε∞ haven't been compared with measurements.", "properties": {"density": {"bar": "met", "least_change_taken_as_resolved": "12%"}, "Young's modulus": {"bar": "missed, with an error in a change of 21% (23% among films), against a bar of 11% and 64% for predicting no change", "least_change_taken_as_resolved": "26%"}, "refractive index": {"bar": "missed, with an error in a change of 4.1% among films, against a bar of 3.5% and 19% for predicting no change", "least_change_taken_as_resolved": "7%"}, "dielectric constant κ": {"bar": "missed, with an error in a change of 37% (45% among films), against a bar of 15% and 90% for predicting no change", "least_change_taken_as_resolved": "57%"}, "mean bond length": {"bar": "missed, with an error in a change of 2.7% among films, against a bar of 2% and 22% for predicting no change", "least_change_taken_as_resolved": "4%"}, "mean coordination number": {"bar": "missed, with an error in a change of 13% (15% among films), against a bar of 10% and 69% for predicting no change", "least_change_taken_as_resolved": "17%"}}}, "atoms_in_the_cell": {"Ga": 8, "In": 4, "O": 56, "Si": 5, "Zn": 28}, "density_g_per_cm3": 5.357, "youngs_modulus_gpa": 95.076, "mean_coordination": 4.422, "mean_bond_length_angstrom": 1.961, "formation_energy_ev_per_atom": -1.875, "static_dielectric_constant": 12.255, "refractive_index": 1.985, "bulk_modulus_gpa": 90.926, "shear_modulus_gpa": 35.858, "electronic_dielectric_constant": 3.791, "hse06_gap_between_levels_at_gamma_ev": 2.742, "failures": [], "structure_from_the_learned_potential": {"cubic_cell_side_angstrom": 10.704, "positions_angstrom": {"Ga": [[10.479, 0.675, 3.621], [8.598, 2.14, 1.636], [2.818, 8.037, 7.578], [0.529, 7.12, 1.741], [9.056, 6.943, 3.899], [4.654, 0.191, 9.512], [6.795, 4.243, 7.094], [9.245, 4.294, 0.018]], "In": [[2.605, 4.806, 6.424], [7.873, 1.362, 4.985], [6.238, 7.179, 6.143], [5.147, 3.781, 4.671]], "O": [[5.704, 9.259, 9.837], [1.53, 5.923, 0.691], [5.828, 5.479, 3.451], [4.232, 0.423, 5.01], [2.241, 6.835, 6.337], [7.37, 10.348, 6.002], [8.825, 5.115, 4.028], [3.5, 2.948, 5.867], [1.568, 3.367, 3.097], [0.49, 4.297, 5.833], [5.398, 5.251, 6.384], [6.768, 2.987, 5.693], [9.325, 2.153, 3.64], [3.962, 7.286, 10.278], [10.529, 10.632, 9.526], [9.307, 7.644, 9.856], [4.652, 7.77, 7.825], [7.053, 3.009, 2.168], [9.467, 7.425, 2.171], [3.034, 10.254, 10.098], [9.259, 10.15, 4.145], [1.535, 7.803, 8.922], [6.465, 0.445, 3.496], [3.634, 6.69, 2.354], [8.168, 0.19, 8.549], [0.799, 6.264, 3.367], [3.509, 5.229, 4.403], [8.598, 0.298, 1.382], [0.543, 1.626, 7.986], [0.764, 0.652, 2.07], [5.645, 0.184, 7.843], [9.182, 1.611, 6.77], [6.534, 3.559, 8.738], [10.232, 4.825, 9.281], [6.957, 8.613, 1.646], [8.027, 5.683, 7.056], [1.073, 8.811, 1.172], [6.397, 6.654, 9.499], [8.657, 2.561, 10.426], [1.755, 2.543, 10.402], [4.586, 4.127, 0.252], [10.013, 3.58, 1.579], [7.854, 5.368, 0.674], [10.268, 9.878, 7.14], [2.305, 4.572, 8.495], [7.283, 8.484, 7.569], [1.76, 9.2, 4.264], [5.827, 1.127, 0.003], [4.488, 2.264, 3.17], [2.815, 9.717, 6.844], [3.671, 1.627, 8.62], [4.025, 10.399, 2.518], [0.995, 1.172, 4.984], [7.592, 7.877, 4.608], [10.031, 7.331, 5.495], [4.724, 7.681, 4.661]], "Si": [[5.23, 7.776, 9.385], [9.826, 0.585, 8.005], [7.046, 10.124, 7.558], [4.853, 0.648, 3.504], [4.488, 6.396, 3.681]], "Zn": [[3.609, 9.248, 4.993], [1.813, 0.819, 9.384], [2.508, 8.52, 10.585], [3.587, 5.755, 0.648], [1.054, 2.553, 1.413], [5.384, 2.6, 1.309], [2.534, 2.238, 4.323], [2.175, 9.931, 2.442], [8.111, 7.435, 0.713], [8.169, 6.897, 8.577], [4.105, 1.17, 6.81], [10.287, 10.328, 0.746], [1.188, 7.433, 4.847], [1.138, 5.951, 9.466], [10.385, 4.03, 3.553], [0.097, 2.484, 6.193], [8.967, 9.038, 5.77], [0.686, 3.334, 8.952], [9.701, 5.456, 6.136], [7.207, 1.87, 9.408], [3.457, 3.303, 9.544], [2.24, 5.135, 2.833], [1.174, 10.191, 5.965], [7.492, 4.833, 2.591], [6.79, 10.218, 0.697], [10.525, 8.742, 8.91], [7.572, 9.444, 3.237], [6.303, 4.832, 10.202]]}}, "structure_relaxed_by_dft": {"cubic_cell_side_angstrom": 10.638, "positions_angstrom": {"Ga": [[10.436, 0.624, 3.59], [8.548, 2.112, 1.629], [2.818, 8.006, 7.537], [0.47, 7.066, 1.719], [9.034, 6.864, 3.928], [4.606, 0.206, 9.467], [6.702, 4.188, 7.058], [9.213, 4.272, 10.633]], "In": [[2.663, 4.791, 6.375], [7.826, 1.349, 4.947], [6.203, 7.121, 6.119], [5.123, 3.763, 4.578]], "O": [[5.675, 9.209, 9.787], [1.494, 5.856, 0.696], [5.799, 5.477, 3.381], [4.221, 0.418, 4.957], [2.279, 6.808, 6.279], [7.31, 10.28, 5.961], [8.76, 5.038, 4.061], [3.504, 2.929, 5.809], [1.565, 3.338, 3.092], [0.532, 4.289, 5.821], [5.305, 5.206, 6.34], [6.688, 2.94, 5.655], [9.277, 2.112, 3.607], [3.915, 7.231, 10.157], [10.459, 10.6, 9.477], [9.286, 7.582, 9.841], [4.665, 7.746, 7.745], [7.004, 2.993, 2.165], [9.352, 7.391, 2.186], [2.998, 10.219, 10.114], [9.226, 10.025, 4.123], [1.51, 7.773, 8.851], [6.455, 0.434, 3.446], [3.589, 6.754, 2.315], [8.116, 0.199, 8.502], [0.734, 6.217, 3.361], [3.491, 5.222, 4.321], [8.517, 0.259, 1.373], [0.552, 1.624, 7.915], [0.775, 0.643, 2.03], [5.597, 0.18, 7.796], [9.111, 1.637, 6.735], [6.413, 3.51, 8.705], [10.151, 4.823, 9.154], [6.821, 8.516, 1.66], [7.946, 5.619, 7.031], [1.034, 8.748, 1.16], [6.374, 6.608, 9.445], [8.635, 2.53, 10.341], [1.747, 2.573, 10.325], [4.544, 4.127, 0.283], [9.956, 3.578, 1.575], [7.816, 5.337, 0.66], [10.193, 9.83, 7.101], [2.325, 4.579, 8.435], [7.279, 8.419, 7.543], [1.756, 9.153, 4.228], [5.781, 1.13, 0.022], [4.45, 2.239, 3.124], [2.808, 9.702, 6.832], [3.635, 1.632, 8.568], [4.038, 10.31, 2.452], [1.001, 1.152, 4.948], [7.547, 7.795, 4.603], [9.988, 7.268, 5.542], [4.716, 7.663, 4.631]], "Si": [[5.214, 7.73, 9.315], [9.761, 0.606, 7.965], [7.0, 10.053, 7.521], [4.846, 0.627, 3.453], [4.466, 6.407, 3.617]], "Zn": [[3.591, 9.195, 4.984], [1.789, 0.827, 9.339], [2.473, 8.466, 10.515], [3.557, 5.746, 0.654], [1.062, 2.547, 1.4], [5.334, 2.592, 1.3], [2.544, 2.182, 4.278], [2.191, 9.862, 2.387], [8.01, 7.398, 0.71], [8.163, 6.823, 8.545], [4.105, 1.192, 6.758], [10.209, 10.227, 0.749], [1.186, 7.393, 4.822], [1.139, 5.926, 9.387], [10.327, 3.984, 3.557], [0.112, 2.476, 6.125], [8.894, 8.953, 5.771], [0.704, 3.34, 8.846], [9.656, 5.394, 6.174], [7.162, 1.848, 9.351], [3.462, 3.308, 9.485], [2.194, 5.114, 2.799], [1.158, 10.123, 5.945], [7.475, 4.815, 2.573], [6.695, 10.149, 0.741], [10.44, 8.708, 8.847], [7.551, 9.337, 3.212], [6.259, 4.799, 10.165]]}}, "run_times": ["r²SCAN response to a field in our DFT code, 4 runs (97 to 101 atoms): 25 to 28 s each on one H100."]}